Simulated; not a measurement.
{"formula": "Sr2La2O5", "space_group": "Cmce", "property": "Seebeck coefficient against doping and temperature", "of": {"carriers": "electrons"}, "method": {"name": "Boltzmann equation at a constant relaxation time, on r²SCAN's bands with spin–orbit coupling", "program": "The DFT code and BoltzTraP2 26.3.1", "known_error": "In our only tests with gaps over 1 eV in r²SCAN, on three oxides and TiCoSb, whose gaps reach 2.2 eV, it fell short of all 14 measured coefficients, typically by a third."}, "notes": ["BoltzTraP2 interpolated the bands from 96 k-points that symmetry leaves distinct, and misses further points near the edges by about 1 meV.", "Each mass is that of one parabolic band with as many electrons and the same conductivity or Seebeck coefficient.", "The values without an axis are for grains of all orientations side by side.", "While one sign of carrier conducts, the coefficient depends on how the relaxation time changes with energy, and not on its length. The second set of values has scattering in proportion to the density of states, which in doped crystals missed measurements by more, nearly always falling short, and sometimes had the wrong sign.", "The highest power factor is sought among the dopings of 10¹⁷ to 10²¹ per cm³ that give the coefficient the carriers' own sign, and leave the Fermi level within 0.5 eV of the gap.", "Doping only moves the Fermi level in the static crystal's bands, which is crude at 10²¹ per cm³. Phonon drag and polarons are left out, and whether the crystal can be so doped or so heated isn't calculated.", "The remaining notes are on the crystal's structure and ground state.", "The gap in r²SCAN is typically 20 to 30% too narrow, by our tests."], "values": {"net_doping_per_cm3": [1e+18, 1e+19, 1e+20, 1e+21], "seebeck_coefficient_microvolt_per_K": {"300 K": [-560, -363, -176, -44], "600 K": [-645, -447, -253, -81], "900 K": [-689, -491, -294, -107]}, "seebeck_coefficient_with_scattering_by_density_of_states_microvolt_per_K": {"300 K": [-510, -314, -135, -32], "600 K": [-600, -402, -211, -59], "900 K": [-649, -450, -255, -78]}, "seebeck_coefficient_by_axis_microvolt_per_K": {"a": {"300 K": [-556, -358, -167, -25], "600 K": [-623, -425, -228, -60], "900 K": [-665, -467, -270, -96]}, "b": {"300 K": [-564, -366, -180, -47], "600 K": [-651, -453, -258, -82], "900 K": [-692, -493, -296, -104]}, "c": {"300 K": [-558, -361, -175, -44], "600 K": [-645, -447, -252, -82], "900 K": [-690, -492, -295, -111]}}, "conductivity_over_relaxation_time_1e18_per_ohm_m_s": {"300 K": [0.021, 0.21, 2.1, 18], "600 K": [0.02, 0.2, 1.9, 17], "900 K": [0.018, 0.18, 1.8, 16]}, "conductivity_over_relaxation_time_by_axis_1e18_per_ohm_m_s": {"a": {"300 K": [0.0054, 0.054, 0.53, 3.0], "600 K": [0.0046, 0.046, 0.44, 2.8], "900 K": [0.0038, 0.038, 0.36, 2.6]}, "b": {"300 K": [0.024, 0.24, 2.4, 23], "600 K": [0.023, 0.23, 2.3, 21], "900 K": [0.022, 0.22, 2.2, 19]}, "c": {"300 K": [0.033, 0.33, 3.3, 28], "600 K": [0.031, 0.31, 3.1, 27], "900 K": [0.029, 0.29, 2.8, 25]}}, "fermi_level_above_the_conduction_band_bottom_eV": {"300 K": [-0.1, -0.04, 0.03, 0.2], "600 K": [-0.26, -0.14, -0.01, 0.19], "900 K": [-0.44, -0.26, -0.08, 0.17]}, "conductivity_mass_in_electron_masses": {"300 K": [1.3, 1.4, 1.4, 1.6], "600 K": [1.4, 1.4, 1.5, 1.7], "900 K": [1.6, 1.6, 1.6, 1.8]}, "seebeck_mass_in_electron_masses": {"300 K": [1.7, 1.7, 1.7, 1.5], "600 K": [1.6, 1.6, 1.6, 1.4], "900 K": [1.5, 1.5, 1.5, 1.3]}, "highest_power_factor_over_relaxation_time_1e10_W_per_m_K2_s": {"300 K": 6.7, "600 K": 16, "900 K": 22}, "doping_at_that_power_factor_per_cm3": {"300 K": 2e+20, "600 K": 3e+20, "900 K": 4e+20}, "seebeck_coefficient_at_that_power_factor_microvolt_per_K": {"300 K": -138, "600 K": -159, "900 K": -170}, "gap_of_these_bands_eV": 3.89}, "structure": {"cell": {"a": 12.277, "b": 6.821, "c": 6.858}, "sites": [["Sr", "8d", 0.2063, 0, 0], ["La", "8f", 0, 0.1673, 0.667], ["O", "4a", 0, 0, 0], ["O", "16g", 0.13, 0.1585, 0.3481]], "relaxed_in": "r²SCAN", "starting_structure": "a calculated one from the Alexandria database"}, "ground_state": {"method": "r²SCAN", "program": "dft", "energy_above_hull_meV_per_atom": 60, "magnetic_order": "none"}, "notes_on_the_results": {"notes": ["The bands have a gap of 3.89 eV, against a gap of 3.92 eV without spin–orbit coupling. r²SCAN puts empty f bands too low and filled ones too high, so these results would be unreliable if the narrow f bands of La lay near a band edge, which this calculation doesn't tell.", "Within 0.3 eV of their bottom, the conduction bands have minima at the zone-boundary point k = (1, 0, 0) (one valley). Here k is in the reciprocal axes of the conventional cell. Valleys with a barrier of under 15 meV between them count as one."]}, "run_times": {"this_property": ["r²SCAN+SOC single point with band energies, 2 runs (18 atoms, 36 k-points): 30 s (bands at 36 k-points) and 50 s (bands at 84 k-points) on 16 vCPUs (AMD EPYC).", "BoltzTraP2, band interpolation and Boltzmann transport (18 atoms, 22 bands, 96 irreducible k-points): 5 s on 4 vCPUs (AMD EPYC).", "BoltzTraP2, band interpolation and search for valleys (18 atoms, 22 bands, 96 irreducible k-points): 2 s on 4 vCPUs (AMD EPYC).", "Together these used 22 vCPU-minutes."]}}